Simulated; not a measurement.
{"formula": "Pd8Zn", "space_group": "I4/mmm", "property": "optical response and colour of a metal", "method": {"name": "r²SCAN", "program": "dft", "known_error": "In our tests on 21 metals, its reflectance near 633 nm missed the measured one by 4 percentage points in the median, but by 19 to 28 in copper, TiN and AuAl₂, and in an earlier test by 38 in VN."}, "notes": ["The spectrum is that of independent particles, without local fields or spin–orbit coupling. The free electrons' damping isn't calculated, but taken as 0.1 eV. The transitions between bands are smeared by 0.1 eV, and their lifetimes, which would smooth peaks and dips, are left out.", "A reflectance is a flat surface's at normal incidence, and the colour is that of its mirror reflection in daylight. They and ε are means over polarisations. The film is free-standing and has that mean ε, and the sunlight is AM1.5G. The sphere is far smaller than the wavelength, and a value for a range is a mean over photon energy.", "The lowest plasmon is taken as the first energy at which ε₁ rises through zero with an ε₂ under 2, or under 5 if that zero is sharp. The strongest peak of energy loss can lie far higher."], "values": {"unscreened_plasma_energy_of_free_electrons_eV": 5.88, "least_unscreened_plasma_energy_over_polarisations_eV": 5.74, "polarisation_of_plasmon_and_onset": "none, as they are those of the mean ε", "lowest_plasmon_eV": 7.6, "interband_onset_eV": null, "reflectance_percent": {"450 nm": 63, "550 nm": 68, "633 nm": 71, "650 nm": 71}, "permittivity_at_633_nm": {"ε1": -15, "ε2": 19}, "interband_ε2": {"0.5 eV": 79, "0.75 eV": 55, "1 eV": 43, "1.25 eV": 35, "1.5 eV": 26, "2 eV": 18, "3 eV": 9.8, "5 eV": 5.4}, "plasmonic_quality_−ε1/ε2_at_633_nm": 0.78, "colour_CIELAB": {"L*": 86, "a*": 0, "b*": 4, "C*": 4}, "sunlight_absorbed_by_an_opaque_piece_percent": 27, "daylight_through_a_10_nm_film_percent": 24, "width_of_hyperbolic_range_eV": 0.0, "absorption_of_a_small_sphere_in_water_um2_per_um3": {"400 to 700 nm": 17, "700 to 1350 nm": 3.2}, "mean_interband_ε2_from_800_to_2500_nm": 45}, "structure": {"cell": {"a": 8.286, "c": 3.859}, "sites": [["Pd", "8h", 0.3361, 0.3361, 0], ["Pd", "8i", 0.3307, 0, 0], ["Zn", "2a", 0, 0, 0]], "relaxed_in": "r²SCAN", "starting_structure": "a calculated one from the Open Quantum Materials Database"}, "ground_state": {"method": "r²SCAN", "program": "dft", "energy_above_hull_meV_per_atom": 0, "magnetic_order": "none"}, "notes_on_the_results": {"notes": ["The free electrons' plasma energy is 5.88 eV (5.7 across c and 6.1 along c). With the transitions between bands, the lowest plasmon lies at 7.60 eV, where the mean ε₁ rises through zero and ε₂, with the free electrons' part, is 1.9. By axis, the lowest plasmons are: 7.59 eV across c and 7.62 eV along c.", "The mean ε₂ of the transitions between bands is already over 1 at 0.3 eV, the lowest energy that is looked at, so no onset is given. A clear window, in which it stays under 1 just above the plasmon, is looked for only where the plasmon lies under 5 eV.", "At 633 nm, depending on the polarisation, it reflects 70% across c and 72% along c, a contrast of 3 points by the unrounded values.", "The absorption of a small sphere of it in water has no strong, clear peak between 0.5 and 5 eV, but rises to 96 μm² per μm³ by 5 eV. The sphere's plasmon needs ε₁ near −3.5 and a small ε₂."]}, "run_times": {"this_property": ["r²SCAN single point with independent-particle optics (9 atoms, 648 k-points, 163 bands, k·p interpolation between the k-points): 2.6 min on 4 vCPUs (AMD EPYC)."]}}